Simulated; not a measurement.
{"formula": "CdS", "space_group": "P6_3mc", "property": "the electronic and static permittivities, Born charges and optical vibrations at Γ", "method": {"name": "the dielectric response, starting from the crystal as relaxed in r²SCANh", "program": "our DFT code", "run_in": "r²SCANh", "by_quantity": ["birefringence: r²SCANh, of the electrons alone, at long wavelengths; in size", "refractive index: r²SCANh, of the electrons alone, at long wavelengths"], "in_general": "Perturbation theory gives the electronic permittivity and, except in most magnets, the Born charges. Where it can't take the ground state's functional, another stands in. Harmonic vibrations give the ions' part. Against measurements, r²SCAN's electronic permittivity was typically 5% off (HSE06's 2%), at worst 31% high or 66% low, and the top frequency 3%. Across 120 crystals, r²SCAN's static permittivity was typically 4% off below 20, and 21% above. Our DFT code gives the electrons' response and force constants. A repeat uses VASP. Our own scripts take slopes where runs give only forces or Berry phases, impose symmetry and sum rules, find the modes, and apply Gonze and Lee's formulas.", "caveats": ["Our DFT code calculated the response to a field and the vibrations at Γ by perturbation theory in r²SCANh, for the relaxed crystal. The field's k-mesh was a little too coarse. So the response is corrected by two thirds of the change that r²SCAN shows from that mesh to a converged one, since HSE06's electronic permittivity changed by about that share in our tests."]}, "structure": {"cell": {"a": 4.159, "c": 6.752}, "sites": [["Cd", "2b", "1/3", "2/3", 0], ["S", "2b", "1/3", "2/3", 0.3771]], "relaxed_in": "r²SCANh", "starting_structure": "a measured one from the Crystallography Open Database"}, "values": {"electronic_permittivity": 5.13, "static_permittivity": 8.6, "refractive_index": 2.264, "birefringence": 0.015, "lowest_optical_vibration_at_Γ_in_cm⁻¹": 43, "highest_vibration_at_Γ_without_the_longitudinal_shift_in_cm⁻¹": 300, "highest_vibration_at_Γ_with_the_longitudinal_shift_in_cm⁻¹": 300}, "notes_on_the_results": {"notes": ["Our DFT code calculated the response to a field and the vibrations at Γ by perturbation theory in r²SCANh, for the relaxed crystal. The field's k-mesh was a little too coarse. So the response is corrected by two thirds of the change that r²SCAN shows from that mesh to a converged one, since HSE06's electronic permittivity changed by about that share in our tests. Uncorrected, its mean is 5.04.", "Electronic permittivity ε∞, with the ions held: 5.10 in the plane of a and b and 5.17 along c, with a mean of 5.13. Well below the gap and above the vibrations, the mean gives a refractive index of 2.264, and the birefringence is 0.015, with the higher index for a field along c.", "Born charges in e, as means over directions: Cd +2.17, S −2.17. For a shift and a field along c they are +2.22 and −2.22.", "Static permittivity, with the ions free and the cell held: 8.40 in the plane of a and b and 8.95 along c, with a mean of 8.58. Of the 3.45 that the ions add to the mean, 2.20 comes from the vibration at 234 cm⁻¹ (kinetic energy 78% S and 22% Cd) and 1.26 from that at 226 cm⁻¹ (78% S and 22% Cd). The polar vibrations' mean frequency, weighted by what each adds and taken over inverse squares, is 231 cm⁻¹.", "Optical vibrations at Γ, without the longitudinal shift, in cm⁻¹: 43 (×2), 135, 226*, 234* (×2), 248 (×2), 300. Those marked * are infrared-active. The lowest one's kinetic energy is 83% Cd and 17% S, and the highest one's 98% S. With the field that a long polar wave brings, the highest frequency in any direction is 300 cm⁻¹, and that vibration's kinetic energy is 78% S and 22% Cd."]}, "run_times": {"this_calculation": ["Our DFT code, r²SCANh DFPT Γ-point phonons with their ground state (4 atoms, 196 k-points): 69 s on 32 vCPUs (AMD EPYC).", "Our DFT code, r²SCANh single point (4 atoms, 75 k-points): 25 s on 16 vCPUs (Intel Xeon).", "Our DFT code, r²SCANh DFPT permittivity and Born charges with their ground state (4 atoms, 75 k-points): 44 s on 16 vCPUs (Intel Xeon).", "Our DFT code, r²SCAN DFPT permittivity and Born charges with their ground state, 2 runs (4 atoms): 17 s (75 k-points) and 2.0 min (196 k-points, 600-point k-mesh for the field's response in a reduced basis) on 4 vCPUs.", "Together these used 64 vCPU-minutes."]}}